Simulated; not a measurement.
{"formula": "BaGa3Ge", "space_group": "I4mm", "property": "relaxed structure and formation energy", "method": {"name": "r²SCAN", "program": "dft", "known_error": "On alloys and other crystals with few anions or none in our tests, it missed measured formation enthalpies by 0.05 eV per atom and volumes by 1.5% on average. Its competing phases and elements may have used one too. Put on one zero, their energies agreed within 0.13 meV per atom in nine of ten, but about one magnetic run in fifty ended in another state."}, "notes": ["A learned potential took the relaxation's first steps, and DFT finished it. No distortion of lower symmetry was looked for, except any that an order of spins or orbitals brings, so the crystal may be unstable against one.", "The hull is built from a list of measured and predicted phases of these elements, in the same method. Most of those were relaxed by a learned potential and then loosely by DFT, which in a few left the potential's cell as it was.", "The states at the Fermi level are averaged over about 0.1 eV.", "A label such as Ga1 counts that element's sites, in the structure's order.", "The formation energy is relative to bcc Ba, α-Ga and diamond Ge."], "structure": {"cell": {"a": 4.696, "c": 10.278}, "sites": [["Ba", "2a", 0, 0, 0], ["Ga", "2a", 0, 0, 0.3687], ["Ga", "4b", 0, 0.5, 0.2484], ["Ge", "2a", 0, 0, 0.6211]], "relaxed_in": "r²SCAN", "before_relaxation": {"source": "a calculated one from the Alexandria database", "space_group": "Imm2", "cell": {"a": 4.618, "b": 4.874, "c": 10.453}, "sites": [["Ba", "2a", 0, 0, 0], ["Ga", "2a", 0, 0, 0.3697], ["Ga", "2b", 0, 0.5, 0.2551], ["Ga", "2b", 0, 0.5, 0.7444], ["Ge", "2a", 0, 0, 0.6212]]}}, "values": {"formation_energy_eV_per_atom": -0.461, "energy_above_hull_meV_per_atom": 38, "cohesive_energy_eV_per_atom": 3.35, "band_gap_eV": 0.0, "states_at_fermi_level_per_eV_per_atom": 0.2, "unenhanced_sommerfeld_coefficient_mJ_per_K2_per_mol_of_atoms": 0.46, "density_g_per_cm3": 6.14, "volume_Å3_per_atom": 22.66, "magnetic_order": "none", "dimensions_of_bonding": 3, "is_polar": true, "nearest_neighbours_Å": {"Ga–Ge": 2.59, "Ga–Ga": 2.65, "Ba–Ga": 3.47}, "neighbours": {"Ba": "13 Ga at 3.47 to 3.79 Å and 4 Ge at 3.55 Å [1 more Ge at 3.89 Å]", "Ga1": "1 Ge at 2.59 Å, 4 Ga at 2.65 Å and 5 Ba (4 at 3.58 and 1 at 3.79 Å)", "Ga2": "2 Ga at 2.65 Å, 2 Ge at 2.69 Å and 4 Ba (2 at 3.47 and 2 at 3.49 Å) [4 more Ga at 3.32 Å]", "Ge": "5 Ga (1 at 2.59 and 4 at 2.69 Å) and 4 Ba at 3.55 Å [1 more Ba at 3.89 Å]"}, "lowest_mixture_of_other_formulas": [{"formula": "BaGa4", "space_group": "I4/mmm", "share_of_atoms": 0.5, "formation_energy_eV_per_atom": -0.509, "structure_is_from": "the Materials Project"}, {"formula": "BaGa2Ge2", "space_group": "Pnma", "share_of_atoms": 0.5, "formation_energy_eV_per_atom": -0.49, "structure_is_by_analogy": true}], "energy_above_that_mixture_meV_per_atom": 38}, "notes_on_the_results": {"notes": ["The crystal's relaxation began in space group Imm2 with 5 atoms in the primitive cell, and ended within 0.03 Å of the higher symmetry of space group I4mm.", "Another structure of this formula, one from Alexandria in space group Imm2, lies 1 meV per atom above the crystal, which counts as a tie, and has nearly the same volume.", "No moments survive from a start with parallel spins."]}, "run_times": {"relaxation_and_ground_state": ["The learned potential PET-MAD, first guess at the structure, which DFT may not use (5 atoms): 18 s on 4 vCPUs (Intel Xeon).", "r²SCAN single point, 3 runs (5 atoms): from 5 s (75 k-points, spin-polarised) to 22 s (288 k-points, spin-polarised, light settings) on 4 vCPUs (Intel Xeon), summing to 34 s.", "r²SCAN relaxation, 2 runs (5 atoms): 53 s (864 k-points, 8 steps) and 91 s (320 k-points, 15 steps) on 4 vCPUs (Intel Xeon).", "r²SCAN single point with band energies (5 atoms, 400 k-points, bands at 199 k-points): 29 s on 4 vCPUs (Intel Xeon 6975P-C).", "Together these used 15 vCPU-minutes."]}}